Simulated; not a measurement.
{"formula": "La3Cu4As4O2", "space_group": "I4/mmm", "property": "relaxed structure and formation energy", "method": {"name": "r²SCAN", "program": "dft", "known_error": "On compounds other than oxides and halides in our tests, it missed measured formation enthalpies by 0.06 eV per atom and volumes by 1.6% on average. Its competing phases and elements may have used any of our builds. Put on one zero, their energies agreed within 0.13 meV per atom in nine of ten, but about one magnetic run in fifty ended in another state."}, "notes": ["A learned potential took the relaxation's first steps, and DFT finished it. No distortion of lower symmetry was looked for, except any that an order of spins or orbitals brings, so the crystal may be unstable against one.", "The hull is built from a list of measured and predicted phases of these elements, in the same method. Most of those were relaxed by a learned potential and then loosely by DFT, which in a few left the potential's cell as it was.", "In our tests the cohesive energies of 22 transition metals missed by 0.4 eV per atom on average, and a compound carries its elements' errors in proportion.", "The states at the Fermi level are averaged over about 0.1 eV.", "A label such as La1 counts that element's sites, in the structure's order.", "The formation energy is relative to double hcp La, fcc Cu, black As (not its usual form) and O₂ molecules.", "Our list of phases has no other structure of this formula, so none was compared.", "r²SCAN binds monovalent Cu in oxides too weakly against divalent Cu and the metal, by about 0.1 eV for each Cu atom in our test against measurement. So it makes Cu₂O unstable against CuO and Cu, though the real one is stable."], "values": {"formation_energy_eV_per_atom": -1.514, "energy_above_hull_meV_per_atom": 0, "cohesive_energy_eV_per_atom": 4.94, "band_gap_eV": 0.0, "states_at_fermi_level_per_eV_per_atom": 0.23, "unenhanced_sommerfeld_coefficient_mJ_per_K2_per_mol_of_atoms": 0.55, "density_g_per_cm3": 7.05, "volume_Å3_per_atom": 18.15, "magnetic_order": "none", "dimensions_of_bonding": 3, "is_polar": false, "nearest_neighbours_Å": {"La–O": 2.38, "Cu–As": 2.42, "La–As": 3.18}, "neighbours": {"La1": "8 As at 3.18 Å and 8 Cu at 3.40 Å [2 more As at 4.00 Å]", "La2": "4 O at 2.38 Å and 4 As at 3.41 Å", "Cu": "4 As (2 at 2.42 and 2 at 2.49 Å), 4 Cu at 2.90 Å and 2 La at 3.40 Å [CuAs₄ tetrahedron, angles 108 to 116°]", "As1": "4 Cu at 2.42 Å and 4 La at 3.41 Å", "As2": "4 Cu at 2.49 Å, 1 As at 2.59 Å and 4 La at 3.18 Å", "O": "4 La at 2.38 Å"}, "shortest_distances_of_other_pairs_Å": {"La–La": 3.78}, "lowest_mixture_of_other_formulas": [{"formula": "LaCuAsO", "space_group": "P4/nmm", "share_of_atoms": 0.615, "formation_energy_eV_per_atom": -1.935, "structure_is_from": "OQMD"}, {"formula": "LaCu2As2", "space_group": "Pnma", "share_of_atoms": 0.385, "formation_energy_eV_per_atom": -0.802, "structure_is_by_analogy": true}], "energy_above_that_mixture_meV_per_atom": -14}, "structure": {"cell": {"a": 4.107, "c": 27.975}, "sites": [["La", "2a", 0, 0, 0], ["La", "4e", 0, 0, 0.2932], ["Cu", "8g", 0, 0.5, 0.0968], ["As", "4e", 0, 0, 0.1429], ["As", "4e", 0, 0, 0.4537], ["O", "4d", 0, 0.5, 0.25]], "relaxed_in": "r²SCAN", "before_relaxation": {"source": "a calculated one, made by putting other elements into a structure from the Materials Project or the Crystallography Open Database and relaxing it with the learned potential PET-OMat", "space_group": "I4/mmm", "cell": {"a": 4.13, "c": 27.887}, "sites": [["La", "2a", 0, 0, 0], ["La", "4e", 0, 0, 0.2932], ["Cu", "8g", 0, 0.5, 0.0974], ["As", "4e", 0, 0, 0.1437], ["As", "4e", 0, 0, 0.4539], ["O", "4d", 0, 0.5, 0.25]]}}, "notes_on_the_results": {"notes": ["Through its 8 As, La1 shares faces with 4 La, edges with 4 La and 8 Cu, and corners with 16 Cu. Through its 4 As and 4 O, La2 shares faces with 4 La, edges with 4 La and 4 Cu, and corners with 4 La and 8 Cu. Through its 4 As, Cu shares edges with 4 La and 4 Cu, and corners with 8 La and 4 Cu (Cu–As–Cu 111 to 116°).", "The relaxed crystal is itself among the listed phases, one built by analogy with a form of La₃Cu₄P₄O₂.", "No lower state came from starting with parallel spins."]}, "run_times": {"relaxation_and_ground_state": ["The learned potential PET-MAD, first guess at the structure, which DFT may not use (13 atoms): 10 s on 4 vCPUs (AMD EPYC).", "r²SCAN single point, 5 runs (13 atoms): from 12 s (200 k-points, light settings) to 27 s (400 k-points) on 4 vCPUs (AMD EPYC), summing to 87 s.", "r²SCAN relaxation (13 atoms, 243 k-points, 5 steps): 13 s on 16 vCPUs (AMD EPYC).", "r²SCAN single point with band energies (13 atoms, 200 k-points, bands at 106 k-points): 10 s on 16 vCPUs (AMD EPYC).", "Together these used 13 vCPU-minutes."]}}